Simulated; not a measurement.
{"subject": "A step of wet etching: the Ge–O bond of Ge(OH)₃–OSiH₃, attacked in water by HF₂⁻ with NH₄⁺, with 3 further water molecules", "context": "The cluster is a free molecule that stands for one site of SiGe's oxide, with no lattice to hold it. The etchant is met in buffered HF. Clusters and etchants are crossed systematically, so this needn't be a workable etch, and one step's rate isn't a film's etch rate.", "cluster_smiles": "[OH][Ge:1]([OH])([OH])[O:2][SiH3]", "etchant_smiles": "[F-:3].F.[NH4+]", "numbered_atoms": "1 is the centre, 2 leaves it, and 3 or an atom like it attacks. Protons on N, O, S and halogens are free to move, so the names are of the starting forms.", "total_charge": 0, "method": {"search": "A learned potential (OrbMol-v2), with a correction for the solvent that we fitted to DFT, searched at random for the complexes, intermediates and saddles, with protons passing directly or by way of the other molecules. It kept only paths on which the named etchant breaks the named bond, though a water may bind the centre too, and which leave the cluster's other bonds whole. So an attack by another of the molecules, on another bond or on a capping group may be faster. Most of that search ran on a quicker network that we taught to copy the potential, which then refined the lowest. All structures are closed shells, so no path by way of radicals, or of the solid's own electrons and holes, was searched.", "structures_and_vibrations": "B3LYP-D4 in PySCF, in a C-PCM continuum of water with SMD's radii (but at least 2 Å for metals), then converged the lowest candidates, followed each saddle downhill to both its ends by relaxations in short steps, and gave the vibrations, by differences of its forces. Its basis is def2-SVP on H to F, and def2-TZVP on heavier atoms without the main groups' f functions, with diffuse functions on N, chalcogens and halogens. Every structure, vibration and energy here is from DFT or beyond. ", "energies": "Final energies are single points by PySCF, in the def2-TZVPD basis with density fitting, in SMD's continuum of water at 25 °C, with SMD18's radii for Br and I and at least 2 Å for each metal. Elements past Kr have def2's scalar-relativistic core potentials, and there is no other relativity, no spin–orbit coupling and no counterpoise correction. The second continuum is C-PCM, with 1.2 times the van der Waals radii (1.32 Å for H, and at least 2.4 Å for metals) and no surface tensions. The values in a vacuum are on the same structures. There most ions with two or more negative charges don't bind their last electrons, which only the basis holds in. CCSD(T) is a composite estimate of its basis limit in a vacuum, with ωB97M-V's solvation energy added: Hartree–Fock in quadruple zeta, MP2's correlation extrapolated from triple and quadruple zeta (both by PySCF), and Psi4's DLPNO-CCSD(T) less its local MP2 in triple zeta, with its normal cut-offs, but for a tight one on pairs and looser ones on triples. The bases are jun-cc-pV(n+d)Z for H, B to F and Al to Cl, cc-pwCVnZ for the d block, and aug-cc-pwCVnZ less its highest diffuse shell for the heavier p block, with core potentials from Cu on. The d block's outer cores and the heavier p block's d shells are correlated, and other cores are frozen. On 14 small reactions of ours, the local approximation was 0.014 eV (0.6% of their mean size) from canonical CCSD(T) on average, and at most 0.04 eV (3%), and bound every complex a little too weakly.", "charges_and_bond_orders": "Charges, Wiberg's bond orders (both in intrinsic atomic orbitals) and frontier levels are ωB97M-V's in SMD. Atoms are numbered by their lines in that point's own structure, and angles are in degrees.", "free_energies": "A free energy adds to each method's energy the zero-point and thermal terms of a rigid rotor and harmonic oscillator, with Grimme's free-rotor entropy for soft modes, at 1 mol/L. Each state is the lowest arrangement that was found for it, with no symmetry number or entropy of conformers, so values are for one bond. Changes of conformer and of hydrogen bonds, the moves of protons away from an intermediate's centre or within the reactants' and products' complexes, and a metal's uptake of water are all taken to be fast.", "barriers_and_rates": "The barrier is the largest rise in free energy along the path, from the separate reactants, their complex, or any intermediate that is reached before that rise's top. B3LYP-D4, with estimated thermal terms, judges which minima off the path are so reached. But where such a minimum seemed deep enough to raise the barrier, and its way in lay within about 30 kJ/mol of that top, ωB97M-V at 25 °C settles it for all methods. Every method's barrier is along the path that is lowest by ωB97M-V, which needn't be its own lowest. Rates are Eyring's, with no tunnelling or recrossing. The continuum is that of pure water at 25 °C at every temperature, which is a rough stand-in for a hot or concentrated bath, and its own entropy is counted in the energy. Bringing molecules together costs a gas's entropy here, so a barrier from the separate reactants probably grows too fast with temperature, by roughly 15 kJ/mol in 100 K, and these rates give no reliable activation energy."}, "known_errors": "These calculations missed their check against measurements, in every method. On 31 measured rates of molecules in water, ωB97M-V's barriers are 13 kJ/mol (17%) off on average, which is over a hundredfold in rate. It orders 49 of 53 clearly different pairs of molecules' rates rightly, but its differences are about as far off as the measured ones are large. Against 19 etch rates of Si, Ge and their compounds, each taken as one site's barrier, it's 27 kJ/mol (30%) off, and orders only 16 of 21 clear pairs rightly, so it doesn't predict selectivities. Its 22 activation energies are 30 kJ/mol (51%) too low on average. No molecule tested an oxidation, fluoride's attack on Si, or any bond of Si or Ge but Si–O, and nothing tested HfO₂, ZrO₂, a low-k film or any III–V compound but AlN. In our own tests, three new searches in place of the one, with an earlier and less thorough way of following them up, moved 102 barriers by 4 kJ/mol (6%) on average, 13 of them by over 10, and by at most 26. Converging and vibrating the structures again in a triple-zeta basis on every atom moved 21 smaller cases' barriers by 1.2 kJ/mol (1.4%) on average, and by at most 4. The forces leave out the grid's response. Adding it, on a finer grid, moved 34 structures' free energies by 0.3 kJ/mol on average (0.4% of a typical barrier), and by at most 3.", "separate_reactants": {"about": "The zero of every level is the cluster alone at 1 mol/L, and the etchant together with its waters at 1 mol/L, each in the continuum. That leaves out the coming together of HF₂⁻ and NH₄⁺ from a dilute bath, whose free energy is +11 kJ/mol by ωB97M-V at 1 mol/L, from three waters round each.", "cluster": {"centre": "Ge2", "centre's_charge": 1.8, "centre's_neighbours": [{"atoms": "Ge2–O5", "group": "O(Si), which leaves", "length_ang": 1.762, "bond_order": 0.74, "charge": -0.98, "hydrogen_bonds_accepted": 0}, {"atoms": "Ge2–O1", "group": "OH", "length_ang": 1.772, "bond_order": 0.78, "charge": -0.86, "hydrogen_bonds_accepted": 0, "angle_from_the_leaving_atom": 102}, {"atoms": "Ge2–O3", "group": "OH", "length_ang": 1.771, "bond_order": 0.78, "charge": -0.87, "hydrogen_bonds_accepted": 0, "angle_from_the_leaving_atom": 113}, {"atoms": "Ge2–O4", "group": "OH", "length_ang": 1.771, "bond_order": 0.78, "charge": -0.87, "hydrogen_bonds_accepted": 0, "angle_from_the_leaving_atom": 112}], "highest_filled_eV": -11.138, "lowest_empty_eV": 0.47, "imaginary_modes_counted_as_real_per_cm": ["2i"]}, "etchant_with_its_waters": {"molecules": "HF₂⁻ + NH₄⁺ + 3 H₂O", "highest_filled_eV": -11.541}}, "mechanism": "associative: the centre takes a new group, and the bond breaks afterwards", "lowest_path_found": [{"point": "the reactants' complex", "molecules": "GeSiH₆O₄ + HF₂⁻ + NH₄⁺ + 3 H₂O", "free_energy_at_25_C_kJ_per_mol": {"ωB97M-V": 16.3, "PBE0-D3(BJ)": 11.0, "r²SCAN-D4": 7.1, "LC-ωPBE-D3(BJ)": 19.6, "ωB97M-V in C-PCM": 16.3}, "energy_without_thermal_terms_by_ωB97M-V_kJ_per_mol": -54.5, "centre": "Ge2", "centre's_charge": 1.78, "centre's_neighbours": [{"atoms": "Ge2–O5", "group": "O(Si), which leaves", "length_ang": 1.762, "bond_order": 0.75, "charge": -0.97, "hydrogen_bonds_accepted": 0}, {"atoms": "Ge2–O1", "group": "OH", "length_ang": 1.777, "bond_order": 0.76, "charge": -0.87, "hydrogen_bonds_accepted": 1, "angle_from_the_leaving_atom": 111}, {"atoms": "Ge2–O3", "group": "OH", "length_ang": 1.778, "bond_order": 0.76, "charge": -0.86, "hydrogen_bonds_accepted": 1, "angle_from_the_leaving_atom": 106}, {"atoms": "Ge2–O4", "group": "OH", "length_ang": 1.763, "bond_order": 0.81, "charge": -0.88, "hydrogen_bonds_accepted": 0, "angle_from_the_leaving_atom": 107}]}, {"point": "saddle 1", "what": "Between the two ends of its descents, Ge2–F7 forms.", "unstable_mode_per_cm": "92i", "that_mode_mostly_changes": ["Ge2–F7"], "free_energy_at_25_C_kJ_per_mol": {"ωB97M-V": 28.5, "PBE0-D3(BJ)": 30.5, "r²SCAN-D4": 24.1, "LC-ωPBE-D3(BJ)": 32.8, "ωB97M-V in C-PCM": 23.0}, "energy_without_thermal_terms_by_ωB97M-V_kJ_per_mol": -35.3, "centre": "Ge2", "centre's_charge": 1.76, "centre's_neighbours": [{"atoms": "Ge2–O5", "group": "O(Si), which leaves", "length_ang": 1.794, "bond_order": 0.67, "charge": -0.98, "hydrogen_bonds_accepted": 1}, {"atoms": "Ge2–O1", "group": "OH", "length_ang": 1.776, "bond_order": 0.78, "charge": -0.86, "hydrogen_bonds_accepted": 0, "angle_from_the_leaving_atom": 99}, {"atoms": "Ge2–O3", "group": "OH", "length_ang": 1.777, "bond_order": 0.77, "charge": -0.87, "hydrogen_bonds_accepted": 0, "angle_from_the_leaving_atom": 100}, {"atoms": "Ge2–O4", "group": "OH", "length_ang": 1.775, "bond_order": 0.76, "charge": -0.85, "hydrogen_bonds_accepted": 1, "angle_from_the_leaving_atom": 103}, {"atoms": "Ge2–F7", "group": "F", "length_ang": 2.478, "bond_order": 0.14, "charge": -0.63, "hydrogen_bonds_accepted": 1, "angle_from_the_leaving_atom": 172}]}, {"point": "intermediate 1", "what": "an adduct", "molecules": "GeSiH₆O₄F⁻ + HF + NH₄⁺ + 3 H₂O", "free_energy_at_25_C_kJ_per_mol": {"ωB97M-V": 8.3, "PBE0-D3(BJ)": 10.8, "r²SCAN-D4": -0.9, "LC-ωPBE-D3(BJ)": 14.7, "ωB97M-V in C-PCM": 3.8}, "energy_without_thermal_terms_by_ωB97M-V_kJ_per_mol": -61.8, "centre": "Ge2", "centre's_charge": 1.76, "centre's_neighbours": [{"atoms": "Ge2–O5", "group": "O(Si), which leaves", "length_ang": 1.85, "bond_order": 0.6, "charge": -1.02, "hydrogen_bonds_accepted": 0}, {"atoms": "Ge2–O1", "group": "OH", "length_ang": 1.799, "bond_order": 0.73, "charge": -0.87, "hydrogen_bonds_accepted": 0, "angle_from_the_leaving_atom": 93}, {"atoms": "Ge2–O3", "group": "OH", "length_ang": 1.81, "bond_order": 0.69, "charge": -0.84, "hydrogen_bonds_accepted": 1, "angle_from_the_leaving_atom": 94}, {"atoms": "Ge2–O4", "group": "OH", "length_ang": 1.81, "bond_order": 0.69, "charge": -0.85, "hydrogen_bonds_accepted": 1, "angle_from_the_leaving_atom": 94}, {"atoms": "Ge2–F7", "group": "F", "length_ang": 1.923, "bond_order": 0.41, "charge": -0.6, "hydrogen_bonds_accepted": 2, "angle_from_the_leaving_atom": 179}]}, {"point": "saddle 2", "what": "Between the two ends of its descents, H21 moves from F8 to O5.", "unstable_mode_per_cm": "31i", "that_mode_mostly_changes": ["O5–H21", "F8–H21"], "free_energy_at_25_C_kJ_per_mol": {"ωB97M-V": 13.8, "PBE0-D3(BJ)": 17.6, "r²SCAN-D4": 3.8, "LC-ωPBE-D3(BJ)": 19.7, "ωB97M-V in C-PCM": 9.5}, "energy_without_thermal_terms_by_ωB97M-V_kJ_per_mol": -57.2, "note": "By ωB97M-V, with the thermal terms, it lies under a neighbouring minimum, and so is no barrier from that side.", "centre": "Ge2", "centre's_charge": 1.77, "centre's_neighbours": [{"atoms": "Ge2–O5", "group": "O(Si), which leaves", "length_ang": 1.969, "bond_order": 0.44, "charge": -0.91, "hydrogen_bonds_accepted": 1}, {"atoms": "Ge2–O1", "group": "OH", "length_ang": 1.796, "bond_order": 0.73, "charge": -0.86, "hydrogen_bonds_accepted": 0, "angle_from_the_leaving_atom": 86}, {"atoms": "Ge2–O3", "group": "OH", "length_ang": 1.805, "bond_order": 0.7, "charge": -0.85, "hydrogen_bonds_accepted": 1, "angle_from_the_leaving_atom": 90}, {"atoms": "Ge2–O4", "group": "OH", "length_ang": 1.791, "bond_order": 0.73, "charge": -0.85, "hydrogen_bonds_accepted": 1, "angle_from_the_leaving_atom": 93}, {"atoms": "Ge2–F7", "group": "F", "length_ang": 1.842, "bond_order": 0.5, "charge": -0.64, "hydrogen_bonds_accepted": 0, "angle_from_the_leaving_atom": 177}], "other_changing_bonds": [{"atoms": "O5–H21", "length_ang": 1.235, "bond_order": 0.39}, {"atoms": "F8–H21", "length_ang": 1.117, "bond_order": 0.43}]}, {"point": "intermediate 2", "what": "an adduct", "molecules": "GeSiH₇O₄F + F⁻ + NH₄⁺ + 3 H₂O", "free_energy_at_25_C_kJ_per_mol": {"ωB97M-V": 17.1, "PBE0-D3(BJ)": 22.1, "r²SCAN-D4": 10.3, "LC-ωPBE-D3(BJ)": 22.6, "ωB97M-V in C-PCM": 17.0}, "energy_without_thermal_terms_by_ωB97M-V_kJ_per_mol": -59.1, "centre": "Ge2", "centre's_charge": 1.77, "centre's_neighbours": [{"atoms": "Ge2–O5", "group": "OH(Si), which leaves", "length_ang": 2.095, "bond_order": 0.32, "charge": -0.84, "hydrogen_bonds_accepted": 0}, {"atoms": "Ge2–O1", "group": "OH", "length_ang": 1.791, "bond_order": 0.73, "charge": -0.86, "hydrogen_bonds_accepted": 0, "angle_from_the_leaving_atom": 81}, {"atoms": "Ge2–O3", "group": "OH", "length_ang": 1.785, "bond_order": 0.74, "charge": -0.87, "hydrogen_bonds_accepted": 1, "angle_from_the_leaving_atom": 89}, {"atoms": "Ge2–O4", "group": "OH", "length_ang": 1.773, "bond_order": 0.79, "charge": -0.89, "hydrogen_bonds_accepted": 0, "angle_from_the_leaving_atom": 90}, {"atoms": "Ge2–F7", "group": "F", "length_ang": 1.828, "bond_order": 0.52, "charge": -0.64, "hydrogen_bonds_accepted": 0, "angle_from_the_leaving_atom": 175}]}, {"point": "saddle 3", "what": "Between the two ends of its descents, Ge2–O5 breaks.", "unstable_mode_per_cm": "21i", "that_mode_mostly_changes": ["Ge2–O5"], "free_energy_at_25_C_kJ_per_mol": {"ωB97M-V": 28.6, "PBE0-D3(BJ)": 30.1, "r²SCAN-D4": 19.8, "LC-ωPBE-D3(BJ)": 33.7, "ωB97M-V in C-PCM": 27.7}, "energy_without_thermal_terms_by_ωB97M-V_kJ_per_mol": -45.6, "centre": "Ge2", "centre's_charge": 1.82, "centre's_neighbours": [{"atoms": "Ge2–O5", "group": "OH(Si), which leaves", "length_ang": 2.799, "bond_order": 0.07, "charge": -0.91, "hydrogen_bonds_accepted": 0}, {"atoms": "Ge2–O1", "group": "OH", "length_ang": 1.772, "bond_order": 0.78, "charge": -0.86, "hydrogen_bonds_accepted": 0, "angle_from_the_leaving_atom": 74}, {"atoms": "Ge2–O3", "group": "OH", "length_ang": 1.76, "bond_order": 0.79, "charge": -0.86, "hydrogen_bonds_accepted": 1, "angle_from_the_leaving_atom": 84}, {"atoms": "Ge2–O4", "group": "OH", "length_ang": 1.753, "bond_order": 0.83, "charge": -0.88, "hydrogen_bonds_accepted": 0, "angle_from_the_leaving_atom": 81}, {"atoms": "Ge2–F7", "group": "F", "length_ang": 1.775, "bond_order": 0.59, "charge": -0.6, "hydrogen_bonds_accepted": 0, "angle_from_the_leaving_atom": 171}]}, {"point": "the products' complex", "molecules": "GeH₃O₃F₂⁻ + SiH₄O + NH₄⁺ + 3 H₂O", "free_energy_at_25_C_kJ_per_mol": {"ωB97M-V": -7.7, "PBE0-D3(BJ)": -1.4, "r²SCAN-D4": -13.2, "LC-ωPBE-D3(BJ)": 2.2, "ωB97M-V in C-PCM": -10.2}, "energy_without_thermal_terms_by_ωB97M-V_kJ_per_mol": -83.6, "centre": "Ge2", "centre's_charge": 1.8, "centre's_neighbours": [{"atoms": "Ge2–O5", "group": "OH(Si), which leaves", "length_ang": 4.657, "bond_order": 0, "charge": -0.93, "hydrogen_bonds_accepted": 1}, {"atoms": "Ge2–O1", "group": "OH", "length_ang": 1.804, "bond_order": 0.7, "charge": -0.85, "hydrogen_bonds_accepted": 1}, {"atoms": "Ge2–O3", "group": "OH", "length_ang": 1.794, "bond_order": 0.73, "charge": -0.85, "hydrogen_bonds_accepted": 1}, {"atoms": "Ge2–O4", "group": "OH", "length_ang": 1.793, "bond_order": 0.74, "charge": -0.88, "hydrogen_bonds_accepted": 0}, {"atoms": "Ge2–F7", "group": "F", "length_ang": 1.854, "bond_order": 0.47, "charge": -0.61, "hydrogen_bonds_accepted": 1}, {"atoms": "Ge2–F8", "group": "F", "length_ang": 1.892, "bond_order": 0.45, "charge": -0.63, "hydrogen_bonds_accepted": 1}]}], "barrier": {"at_25_C_kJ_per_mol": {"ωB97M-V": 28.6, "PBE0-D3(BJ)": 30.5, "r²SCAN-D4": 24.1, "LC-ωPBE-D3(BJ)": 33.7, "ωB97M-V in C-PCM": 27.7}, "range_over_the_methods_kJ_per_mol": 9.6, "that_range_as_percent_of_ωB97M-V's_barrier": 34, "by_ωB97M-V_it_runs": "from the separate reactants to saddle 3", "its_parts_by_ωB97M-V_kJ_per_mol": {"energy_in_a_vacuum": -57.2, "the_continuum": 11.6, "zero_point_energy": 15.3, "thermal_enthalpy": -2.8, "minus_T_times_entropy": 61.7}, "the_same_rise_by_the_structures'_B3LYP-D4_kJ_per_mol": 30.1}, "rates": [{"celsius": 25, "barrier_by_ωB97M-V_kJ_per_mol": 28.6, "log10_of_the_rate_per_second_with_1_mol_per_L_of_etchant_with_its_parts_together": {"ωB97M-V": 7.8, "PBE0-D3(BJ)": 7.5, "r²SCAN-D4": 8.6, "LC-ωPBE-D3(BJ)": 6.9, "ωB97M-V in C-PCM": 7.9}}, {"celsius": 80, "barrier_by_ωB97M-V_kJ_per_mol": 40.4, "log10_of_the_rate_per_second_with_1_mol_per_L_of_etchant_with_its_parts_together": {"ωB97M-V": 6.9, "PBE0-D3(BJ)": 6.7, "r²SCAN-D4": 7.7, "LC-ωPBE-D3(BJ)": 6.1, "ωB97M-V in C-PCM": 7.0}}], "net_reaction": {"about": "That bond's reaction with the neutral reagent, between separate molecules in the continuum with no explicit water, each at 1 mol/L but for water, which is pure. Against eight measured equilibria, ωB97M-V's net reactions are 28 kJ/mol (109%) too favourable for the four in which HF replaces a borate's OH, and 6 (47%) off on average for the rest. Against the NBS tables (Wagman et al., J. Phys. Chem. Ref. Data 11, Suppl. 2, 1982), ωB97M-V in SMD hydrates a lone HF 14 kJ/mol (43%) too weakly, and a water 4 kJ/mol (16%) too strongly, which by itself makes the side with HF too high.", "smiles": "F + [OH][Ge]([OH])([OH])[O][SiH3] >> O[SiH3] + [OH][Ge]([OH])([OH])[F]", "free_energy_at_25_C_kJ_per_mol": {"ωB97M-V": -21.6, "PBE0-D3(BJ)": -20.3, "r²SCAN-D4": -24.2, "LC-ωPBE-D3(BJ)": -19.8, "CCSD(T)": -17.1, "ωB97M-V in C-PCM": -17.2}, "energy_without_thermal_terms_by_ωB97M-V_kJ_per_mol": -16.5}, "other_saddles_or_held_points": {"about": "These are the structures' own B3LYP-D4 energies, with no thermal terms, above the reactants' complex. None is on the paths above.", "list": [{"between": ["the products' complex", "intermediate 1"], "is_a_saddle": true, "energy_kJ_per_mol": 31.7, "changing_bonds_ang": ["Ge–O 2.37", "O–H 1.05", "F–H 1.39"]}]}, "starts_in_the_search": 10139, "doubts": ["Some of these results are doubtful; see the notes after them."], "series": ["Ge–OSiH₃, with OH or F on the centre, in which what changes is the number of F groups on the centre", "Ge(OH)₃–OSiH₃ with each etchant"], "structures_ang": {"the separate cluster": ["O 1.865 -1.162 -1.121", "Ge 0.266 -0.451 -0.840", "O -0.191 0.815 -1.991", "O -1.086 -1.580 -1.021", "O 0.420 0.152 0.808", "Si -0.483 0.978 1.921", "H 1.944 -1.561 -2.004", "H 0.478 1.516 -2.065", "H -0.996 -2.368 -0.460", "H -0.630 2.396 1.510", "H 0.240 0.899 3.210", "H -1.827 0.366 2.054"], "the reactants' complex": ["O 1.285 0.648 -0.090", "Ge 0.597 -0.075 1.381", "O -0.669 -1.271 1.029", "O 0.034 1.237 2.415", "O 1.837 -0.942 2.284", "Si 3.280 -1.700 2.019", "F -2.456 -0.110 -1.976", "F -2.968 -0.160 0.265", "N -0.764 2.109 -1.412", "O 1.953 -1.205 -1.895", "O -2.149 2.231 1.111", "O -0.571 -2.187 -1.638", "H 1.581 -0.027 -0.769", "H -1.544 -0.851 0.821", "H -0.768 1.671 2.022", "H 3.880 -1.969 3.346", "H 4.185 -0.836 1.222", "H 3.065 -2.977 1.296", "H -2.601 1.386 0.870", "H -1.303 2.476 -0.606", "H -1.342 1.391 -1.882", "H -0.518 2.862 -2.061", "H 0.092 1.649 -1.030", "H 2.122 -0.844 -2.779", "H 1.047 -1.608 -1.943", "H -2.816 2.784 1.545", "H -2.730 -0.139 -0.926", "H -0.553 -2.029 -0.668", "H -1.209 -1.515 -1.951"], "saddle 1": ["O 1.817 1.205 0.027", "Ge 0.701 0.502 1.216", "O 1.011 0.705 2.955", "O -0.009 -1.070 0.796", "O -0.673 1.636 1.005", "Si -1.800 2.298 2.010", "F 2.779 -0.793 1.604", "F 3.582 -2.260 0.036", "N -1.591 1.003 -1.717", "O 0.629 -0.182 -2.973", "O -2.611 -1.109 -0.107", "O 1.262 -2.265 -1.273", "H 2.669 0.739 0.078", "H 1.780 0.162 3.200", "H 0.462 -1.533 0.053", "H -1.206 3.378 2.836", "H -2.867 2.866 1.152", "H -2.381 1.269 2.908", "H -2.142 0.241 -1.264", "H -2.181 1.557 -2.345", "H 3.216 -1.573 0.791", "H -0.789 0.580 -2.245", "H -1.222 1.593 -0.956", "H 0.893 -0.959 -2.426", "H 0.467 -0.540 -3.859", "H -3.218 -0.808 0.586", "H -1.720 -1.121 0.320", "H 2.174 -2.364 -0.906", "H 0.963 -3.158 -1.500"], "intermediate 1": ["O 2.407 0.165 1.227", "Ge 0.872 -0.648 0.759", "O 0.332 -0.711 -0.967", "O -0.352 -1.147 1.996", "O 1.671 -2.316 0.692", "Si 3.191 -2.853 0.960", "F 0.028 1.079 0.823", "F -2.331 1.608 -2.789", "N -2.613 1.242 -0.011", "O -2.938 -1.365 1.020", "O 0.941 3.109 -0.740", "O 0.025 1.370 -2.614", "H 2.269 1.116 1.355", "H 0.660 -1.529 -1.376", "H -0.130 -2.042 2.302", "H 3.201 -4.323 0.739", "H 3.642 -2.592 2.353", "H 4.178 -2.238 0.032", "H -2.653 1.362 -1.040", "H -2.914 0.280 0.265", "H -1.270 1.513 -2.732", "H -3.208 1.941 0.445", "H -1.630 1.349 0.306", "H -2.945 -2.081 0.367", "H -2.014 -1.347 1.368", "H 0.637 2.469 -0.060", "H 0.415 3.909 -0.588", "H 0.364 2.115 -2.051", "H 0.164 0.565 -2.040"], "saddle 2": ["O 1.623 2.381 1.670", "Ge 0.431 1.527 0.632", "O 0.468 1.708 -1.164", "O -0.803 0.454 1.361", "O 1.760 0.078 0.516", "Si 3.182 -0.075 1.373", "F -0.750 2.938 0.720", "F 1.143 -1.801 -0.756", "N -1.188 -1.664 -2.270", "O -3.283 0.599 0.228", "O -0.384 -2.267 1.491", "O -2.017 0.986 -2.203", "H 1.272 3.240 1.952", "H 1.115 1.100 -1.556", "H -0.545 -0.497 1.432", "H 3.729 -1.405 1.009", "H 2.935 -0.034 2.832", "H 4.156 0.972 0.991", "H -0.308 -1.710 -1.716", "H -1.535 -0.666 -2.299", "H 1.436 -0.891 -0.178", "H -1.897 -2.261 -1.830", "H -1.013 -2.002 -3.222", "H -3.758 1.348 0.619", "H -2.417 0.564 0.708", "H 0.191 -2.341 0.703", "H 0.168 -2.563 2.231", "H -2.560 0.937 -1.380", "H -1.152 1.342 -1.896"], "intermediate 2": ["O 2.144 2.138 0.854", "Ge 0.408 2.040 0.423", "O -0.086 1.689 -1.255", "O -0.864 1.999 1.657", "O 0.775 -0.001 0.716", "Si 2.228 -0.762 1.091", "F 0.229 3.849 0.221", "F -1.154 -1.522 0.365", "N -2.517 0.235 -1.160", "O -0.016 -2.612 -1.763", "O -1.886 -0.369 2.640", "O 1.165 -0.290 -2.587", "H 2.453 3.057 0.823", "H 0.416 0.936 -1.674", "H -1.112 1.105 1.998", "H 1.913 -2.208 1.134", "H 2.712 -0.311 2.412", "H 3.232 -0.498 0.040", "H -2.127 -0.539 -0.568", "H -3.294 0.695 -0.676", "H -0.031 -0.619 0.553", "H -2.847 -0.132 -2.058", "H -1.738 0.914 -1.311", "H 0.604 -3.300 -1.478", "H -0.459 -2.302 -0.935", "H -1.674 -0.936 1.861", "H -1.396 -0.759 3.378", "H 2.116 -0.333 -2.405", "H 0.804 -1.166 -2.295"], "saddle 3": ["O 2.239 2.301 0.036", "Ge 0.476 2.353 0.199", "O -0.420 1.707 -1.172", "O -0.243 2.103 1.777", "O 1.218 -0.315 0.607", "Si 2.076 -0.865 1.915", "F 0.267 4.109 0.050", "F -0.936 -1.694 0.276", "N -2.618 0.005 -0.935", "O -0.110 -2.329 -2.147", "O -1.646 -0.133 2.302", "O 0.900 0.111 -2.807", "H 2.531 1.382 -0.085", "H 0.131 1.118 -1.778", "H -0.715 1.232 1.909", "H 2.448 -2.291 1.737", "H 1.304 -0.730 3.175", "H 3.298 -0.032 1.990", "H -2.084 -0.776 -0.478", "H -3.403 0.296 -0.344", "H 0.380 -0.826 0.406", "H -2.973 -0.289 -1.850", "H -1.939 0.790 -1.049", "H 0.542 -3.045 -2.101", "H -0.411 -2.187 -1.214", "H -1.412 -0.820 1.632", "H -1.345 -0.489 3.151", "H 1.850 0.119 -2.617", "H 0.597 -0.808 -2.583"], "the products' complex": ["O 1.523 -0.077 -1.400", "Ge 0.695 1.514 -1.207", "O -0.729 1.670 -0.127", "O 1.346 2.968 -2.031", "O -0.971 -2.113 1.192", "Si -1.904 -2.332 -0.157", "F 1.811 1.875 0.228", "F -0.391 1.119 -2.705", "N 1.853 -1.710 0.860", "O 1.970 0.569 2.575", "O -0.803 0.302 2.238", "O -2.941 1.110 -1.766", "H 1.118 -0.570 -2.133", "H -1.575 1.516 -0.608", "H 2.544 -2.463 0.794", "H -1.980 -3.794 -0.390", "H -3.268 -1.781 0.044", "H -1.296 -1.681 -1.345", "H 0.925 3.067 -2.900", "H 2.090 -1.060 1.633", "H -2.195 1.064 -2.397", "H 0.904 -2.095 1.028", "H -0.953 -1.201 1.620", "H 2.011 1.160 1.790", "H 2.519 0.982 3.258", "H 1.820 -1.156 -0.027", "H -0.805 0.843 1.409", "H 0.123 0.375 2.555", "H -3.443 1.897 -2.029"]}, "notes_on_the_results": {"doubts": ["For saddle 3: the surface is so flat that the vibrations don't confirm it as a saddle."]}, "run_times": ["search by a learned potential (OrbMol-v2) plus a model of solvation (29 atoms): 738 s on 32 vCPUs (AMD EPYC).", "convergence of saddles, with the descents to their ends, by B3LYP-D4 in C-PCM water, in PySCF, 4 runs (29 atoms): 771 to 1,231 s each on 8 vCPUs (AMD EPYC).", "relaxation of the lowest candidates by B3LYP-D4 in C-PCM water, in PySCF, 5 runs (29 atoms): 51 to 589 s each on 8 vCPUs (AMD EPYC).", "vibrations by B3LYP-D4 in C-PCM water, in PySCF, 7 runs (29 atoms): 438 to 916 s each on 32 vCPUs (AMD EPYC).", "search by a learned potential (OrbMol-v2) plus a model of solvation, 2 runs (12 to 17 atoms): 72 to 483 s each on 16 vCPUs (AMD EPYC).", "relaxation of the lowest candidates by B3LYP-D4 in C-PCM water, in PySCF, 5 runs (2 to 17 atoms): 12 to 307 s each on 4 vCPUs (AMD EPYC, Intel Xeon).", "vibrations by B3LYP-D4 in C-PCM water, in PySCF, 4 runs (2 to 12 atoms): 7 to 275 s each on 4 vCPUs (AMD EPYC).", "vibrations by B3LYP-D4 in C-PCM water, in PySCF (17 atoms): 161 s on 16 vCPUs (AMD EPYC).", "search by a learned potential (OrbMol-v2) plus a model of solvation, 3 runs (2 to 8 atoms): 11 to 182 s each on 4 vCPUs (AMD EPYC).", "def2-TZVPD single points in PySCF, in four functionals in SMD water, and in ωB97M-V also in C-PCM and a vacuum, 7 runs (29 atoms): 583 to 771 s each on 8 vCPUs (AMD EPYC, Intel Xeon).", "def2-TZVPD single points in PySCF, in four functionals in SMD water, and in ωB97M-V also in C-PCM and a vacuum, 5 runs (2 to 17 atoms): 11 to 194 s each on 4 vCPUs (AMD EPYC)."]}